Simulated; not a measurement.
{"formula": "Ba2NbWN5", "space_group": "Cmc2_1", "property": "spin–orbit splittings at the band edges", "method": {"name": "r²SCAN with spin–orbit coupling", "program": "dft", "known_error": "In our tests on 11 semiconductors with no atom heavier than tellurium, r²SCAN's split-off energies were typically 5% under the measured ones (in Carrier and Wei, arXiv:cond-mat/0403409), while its gaps are usually too narrow, and its spin splittings have had only one test against measurement (Sakano et al., arXiv:1205.3005)."}, "notes": ["The bands, and so the gap, were made self-consistent with spin–orbit coupling, with no atom moved.", "Coordinates of k are in the reciprocal axes of the conventional cell.", "The remaining notes are on the crystal's structure and ground state.", "The gap in r²SCAN is typically 20 to 30% too narrow, by our tests."], "structure": {"cell": {"a": 3.374, "b": 15.657, "c": 11.48}, "sites": [["Ba", "4a", 0, 0.1148, 0], ["Ba", "4a", 0, 0.1362, 0.3577], ["Nb", "4a", 0, 0.2155, 0.6429], ["W", "4a", 0, 0.4423, 0.2332], ["N", "4a", 0, 0.0366, 0.6557], ["N", "4a", 0, 0.2919, 0.0411], ["N", "4a", 0, 0.328, 0.2787], ["N", "4a", 0, 0.329, 0.6733], ["N", "4a", 0, 0.498, 0.3684]], "relaxed_in": "r²SCAN", "starting_structure": "a calculated one from the Alexandria database"}, "values": {"r²SCAN_gap_without_the_coupling_eV": 2.16, "r²SCAN_gap_with_the_coupling_eV": 2.08, "valence_top_at": "near k = (0.31, 0.98, 0)", "conduction_bottom_at": "near k = (0.48, 0.73, 0)", "valence_spin_splitting_meV": 41, "conduction_spin_splitting_meV": 91, "conduction_spin_splitting_coefficient_α_eV_Å": 0.8}, "ground_state": {"method": "r²SCAN", "program": "dft", "energy_above_hull_meV_per_atom": 32, "magnetic_order": "none"}, "notes_on_the_results": {"notes": ["Without the coupling, neither edge is a threefold level that lies clear of the other bands, so no split-off energy is given.", "Spins at the valence edge: the band's two branches lie 41 meV apart, with their spins along [0 1 0]. The edge is a valley away from the k-points at which time reversal makes them meet, so it has no linear coefficient. Of such points the band comes nearest to the edge at Γ, 251 meV lower, near which its branches part by 2αk, with α of 0.06 eV Å along [0 1 0], under 0.05 along [1 0 0], and next to nothing at right angles to both.", "Spins at the conduction edge: the band's two branches lie 91 meV apart. The edge lies 0.100 Å⁻¹ from the zone-boundary point k = (0.5, 0.5, 0), where time reversal makes them meet, and 22 meV lower than the band there. Near that point they part by 2αk, with a linear coefficient α of 0.80 eV Å roughly along [1 0 0] and next to nothing across it. The edge's offset is partly in a direction with less splitting, and parts the levels only as 0.061 Å⁻¹ would at the largest α. The spins keep mostly to one axis, along [2 3 0]. Their component along it makes up 100% of their squared length, with each direction of k weighted by its splitting squared. Rashba's pattern makes up 49% of the spins' squared length, with the same weights."]}, "run_times": {"this_property": ["r²SCAN+SOC single point with band energies (18 atoms, 40 k-points, with a search for the band edges over many further k-points): 61 s on 16 vCPUs (AMD EPYC)."]}}